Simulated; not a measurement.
{"formula": "Sr3(PO4)2", "space_group": "R-3m", "property": "Seebeck coefficient against doping and temperature", "of": {"carriers": "electrons"}, "method": {"name": "Boltzmann equation at a constant relaxation time, on r²SCAN's bands with spin–orbit coupling", "program": "The DFT code and BoltzTraP2 26.3.1"}, "notes": ["BoltzTraP2 interpolated the bands from 86 k-points that symmetry leaves distinct, and misses further points near the edges by about 2 meV.", "Each mass is that of one parabolic band with as many electrons and the same conductivity or Seebeck coefficient.", "The values without an axis are for grains of all orientations side by side.", "While one sign of carrier conducts, the coefficient depends on how the relaxation time changes with energy, and not on its length. The second set of values has scattering in proportion to the density of states, which in doped crystals missed measurements by more, nearly always falling short, and sometimes had the wrong sign.", "Doping only moves the Fermi level in the static crystal's bands, which is crude at 10²¹ per cm³. Phonon drag and polarons are left out, and whether the crystal can be so doped or so heated isn't calculated.", "The remaining notes are on the crystal's structure and ground state.", "The gap in r²SCAN is typically 20 to 30% too narrow, by our tests."], "caution": "Some of these results are doubtful; see the notes after them.", "values": {"net_doping_per_cm3": [1e+18, 1e+19, 1e+20, 1e+21], "seebeck_coefficient_microvolt_per_K": {"300 K": [-406, -220, -120, -57], "600 K": [-581, -388, -227, -103], "900 K": [-681, -484, -298, -142]}, "seebeck_coefficient_with_scattering_by_density_of_states_microvolt_per_K": {"300 K": [-342, -157, -2, -28], "600 K": [-454, -258, -82, -29], "900 K": [-535, -338, -151, -46]}, "seebeck_coefficient_by_axis_microvolt_per_K": {"a": {"300 K": [-404, -218, -112, -64], "600 K": [-578, -385, -226, -114], "900 K": [-686, -489, -305, -154]}, "c": {"300 K": [-411, -228, -137, -42], "600 K": [-588, -395, -228, -79], "900 K": [-669, -472, -283, -112]}}, "conductivity_over_relaxation_time_1e18_per_ohm_m_s": {"300 K": [0.058, 0.57, 4.4, 27], "600 K": [0.041, 0.4, 3.5, 25], "900 K": [0.031, 0.31, 2.9, 24]}, "conductivity_over_relaxation_time_by_axis_1e18_per_ohm_m_s": {"a": {"300 K": [0.062, 0.6, 4.4, 26], "600 K": [0.041, 0.4, 3.5, 26], "900 K": [0.032, 0.32, 3.0, 25]}, "c": {"300 K": [0.052, 0.51, 4.3, 28], "600 K": [0.039, 0.39, 3.5, 24], "900 K": [0.03, 0.3, 2.8, 21]}}, "fermi_level_above_the_conduction_band_bottom_eV": {"300 K": [-0.05, 0.02, 0.12, 0.26], "600 K": [-0.19, -0.07, 0.06, 0.25], "900 K": [-0.37, -0.19, -0.01, 0.23]}, "conductivity_mass_in_electron_masses": {"300 K": [0.48, 0.49, 0.65, 1.1], "600 K": [0.69, 0.71, 0.81, 1.1], "900 K": [0.9, 0.91, 0.96, 1.2]}, "seebeck_mass_in_electron_masses": {"300 K": [0.51, 0.53, 0.97, 1.9], "600 K": [0.99, 1.0, 1.3, 1.9], "900 K": [1.4, 1.4, 1.5, 1.9]}, "highest_power_factor_over_relaxation_time_1e10_W_per_m_K2_s": {"300 K": 11, "600 K": 28, "900 K": 48}, "doping_at_that_power_factor_per_cm3": {"300 K": 5e+20, "600 K": 6e+20, "900 K": 1e+21}, "seebeck_coefficient_at_that_power_factor_microvolt_per_K": {"300 K": -88, "600 K": -131, "900 K": -142}, "with_a_coefficient_of_at_least_100_microvolt_per_K": {"highest_power_factor_over_relaxation_time_1e10_W_per_m_K2_s": {"300 K": 11}, "doping_at_that_power_factor_per_cm3": {"300 K": 3e+20}, "seebeck_coefficient_at_that_power_factor_microvolt_per_K": {"300 K": -101}}, "gap_of_these_bands_eV": 6.44}, "structure": {"cell": {"a": 5.391, "c": 19.821}, "sites": [["Sr", "3a", 0, 0, 0], ["Sr", "6c", 0, 0, 0.2066], ["P", "6c", 0, 0, 0.4067], ["O", "6c", 0, 0, 0.3294], ["O", "18h", 0.156, 0.844, 0.5668]], "relaxed_in": "r²SCAN", "starting_structure": "a measured one from the Crystallography Open Database"}, "ground_state": {"method": "r²SCAN", "program": "dft", "energy_above_hull_meV_per_atom": 0, "magnetic_order": "none"}, "notes_on_the_results": {"notes": ["The bands have a gap of 6.44 eV, against a gap of 6.45 eV without spin–orbit coupling.", "Within 0.3 eV of their bottom, the conduction bands have minima at Γ (one valley), at the zone-boundary point k = (0, 0, 1.5) (one valley, 0.15 eV higher) and at the zone-boundary point k = (0, 0, 1.5) (one valley, 0.18 eV higher). Here k is in the reciprocal axes of the conventional cell. Valleys with a barrier of under 15 meV between them count as one.", "The highest power factor is sought among the dopings of 10¹⁷ to 10²¹ per cm³ that give the coefficient the carriers' own sign, and leave the Fermi level within 0.5 eV of the gap. At 900 K it is still rising at one of those limits. At 300 K its coefficient is under 100 μV/K in size, so the carriers' own conduction of heat would leave a poor thermoelectric."], "on_the_method": {"known_error": "In our only tests with gaps over 1 eV in r²SCAN, on three oxides and TiCoSb, whose gaps reach 2.2 eV, it fell short of all 14 measured coefficients, typically by a third."}}, "run_times": {"this_property": ["r²SCAN+SOC single point with band energies, 3 runs (13 atoms, 108 k-points): from 9 s (bands at 16 k-points) to 22 s (bands at 66 k-points) on 16 vCPUs (AMD EPYC), summing to 45 s.", "BoltzTraP2, band interpolation and Boltzmann transport (13 atoms, 12 bands, 86 irreducible k-points): 6 s on 4 vCPUs (Intel Xeon).", "BoltzTraP2, band interpolation and search for valleys (13 atoms, 12 bands, 86 irreducible k-points): 3 s on 4 vCPUs (Intel Xeon).", "Together these used 13 vCPU-minutes."]}}